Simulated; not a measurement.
{"formula": "MoBrCl3", "space_group": "P-1", "property": "refractive index and optical absorption", "method": {"name": "r²SCAN+U+rVV10 by independent particles, moved to HSE06's gap, without excitons, local fields, phonons or spin–orbit coupling", "program": "dft", "known_error": "We have no test on magnets, and in our tests on 54 other crystals with direct gaps over 1.2 eV, it missed the refractive index measured below the gap by 3% on average."}, "notes": ["In a magnet one shift for all transitions is crude, and those within an ion's own shell, which colour many such crystals, are missing. Local fields would lower the index and the absorption most for light polarised perpendicular to its chains.", "The onsets share the error of HSE06's gap. In our one test on a magnet of a 4d or 5d metal HSE06's gap was about 2 eV wider than the measured one, and in 44 magnetic insulators of 3d metals it missed by 0.7 eV on average.", "The remaining notes are on the crystal's structure and ground state.", "r²SCAN+U+rVV10 can choose the wrong magnetic order, or give one to a crystal that really has none.", "With a U, an order of the d orbitals can distort a crystal far more than it really does."], "caution": "The crystal's structure or ground state is in some doubt; see the notes after the results.", "values": {"refractive_index_at_long_wavelengths": 2.29, "electronic_permittivity": 5.23, "refractive_index_at_589_nm": 2.87, "refractive_index_at_589_nm_by_polarisation": {"at 34° from c": 2.12, "at 38° from b": 2.89, "at 52° from a": 3.45}, "birefringence_at_long_wavelengths": 0.444, "birefringence_at_589_nm": 1.326, "abbe_number": null, "onset_of_direct_absorption_at_1_per_μm_eV": 1.45, "onset_above_band_gap_eV": 0.2, "onset_of_direct_absorption_at_10_per_μm_eV": 2.15, "direct_absorption_at_589_nm_per_μm": 7.6, "efficiency_of_an_ideal_solar_cell_0.5_μm_thick_by_direct_absorption_percent": 24.3}, "structure": {"cell": {"a": 6.84, "b": 6.981, "c": 6.987, "alpha": 103.51, "beta": 115.74, "gamma": 108.01}, "sites": [["Mo", "2i", 0.2428, 0.0009, 0.2434], ["Br", "2i", 0.4777, 0.1884, 0.7016], ["Cl", "2i", 0.0188, 0.8197, 0.8053], ["Cl", "2i", 0.0362, 0.3, 0.7696], ["Cl", "2i", 0.4679, 0.7028, 0.739]], "relaxed_in": "r²SCAN+U+rVV10 (U = 2.7 eV on Mo)", "starting_structure": "a calculated one, made by putting other elements into a structure from the Materials Project or the Crystallography Open Database and relaxing it with the learned potential PET-OMat"}, "ground_state": {"method": "r²SCAN+U+rVV10", "program": "dft", "energy_above_hull_meV_per_atom": 125, "magnetic_order": "antiferromagnetic"}, "notes_on_the_results": {"notes": ["Every transition is moved up by 0.50 eV, which makes the least direct gap 1.31 eV, as in HSE06. The band gap in HSE06 is 1.25 eV, and without phonons nothing is absorbed between the two.", "The transition across r²SCAN+U+rVV10's least direct gap is weak: its Kane energy 2|p|²/m is 0.01 eV, as a mean over polarisations. No transition at that point up to 3.0 eV higher has a mean Kane energy of 1 eV.", "Some polarisation reaches 1 per μm at 1.32 eV, and at 2.15 eV all of them do, a spread of 0.83 eV. The first polarisation lies at 51° from b and the last at 32° from c, 35° apart. In between, the strongest absorption falls back to 0.83 per μm, at 1.78 eV.", "Up to 8 eV, the mean ε₂, smoothed by 0.1 eV, has 5 peaks, of which the lowest in energy and the most prominent are 0.49 at 1.6 eV, 3.7 at 2.3 eV, 5.2 at 6.2 eV and 3.6 at 7.1 eV.", "Light of 589 nm lies above the direct gap, so the index there is the real part of a complex one, which we haven't tested and which can change fast with the wavelength. The mean index doesn't rise from 656 nm to 486, where it is 2.61 and 2.16, so it has no Abbe number.", "Sunlight (AM1.5G) offers 37.5 mA/cm² above the band gap of 1.25 eV, of which a film 500 nm thick on a mirror, with no reflection at its front, absorbs 27.8 by direct transitions. With only the radiative loss of a perfect absorber with that gap, a film's efficiency would be 24.3%.", "The remaining notes are on the crystal's structure and ground state.", "The crystal's relaxation began in space group C2/m with 10 atoms in the primitive cell, and didn't keep that symmetry.", "A U works against bonds between atoms of Mo or W, and favours moments in their place. In this crystal, atoms of Mo or W have moments, and their polyhedra share edges or faces. Not all such neighbours really bond. But if these do, their moments, their couplings and the gap may be false, and a form with shorter bonds may be more stable.", "The gap in r²SCAN+U+rVV10 may be too narrow, but a U on Mo or W can also open a gap in a crystal that is really a metal."]}, "run_times": {"this_property": ["HSE06 single point with band energies, 2 runs (20 atoms, 18 k-points, bands at 7 k-points, spin-polarised): 57 to 78 s each on 32 vCPUs.", "PBEsol+U single point, 2 runs (20 atoms, 8 k-points, spin-polarised): 10 to 12 s each on 4 vCPUs (Intel Xeon).", "PBEsol+U search for the lowest filling of the orbitals (20 atoms, 8 k-points, spin-polarised, light settings): 59 s on 4 vCPUs (AMD EPYC 9R45).", "r²SCAN+U+rVV10 single point with independent-particle optics (20 atoms, 90 k-points, 198 bands, k·p interpolation between the k-points, spin-polarised): 2.9 min on 16 vCPUs (AMD EPYC).", "r²SCAN+U+rVV10 single point with independent-particle optics (20 atoms, 90 k-points, 1 k-point for the optics, 51 empty bands, spin-polarised): 3.3 min on 16 vCPUs (Intel Xeon).", "Together these used 2.9 vCPU-hours."]}}